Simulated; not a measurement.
{"formula": "La4SnBiO", "space_group": "Cmcm", "property": "Bader charges", "method": {"name": "r²SCAN+rVV10, with Bader's analysis of the density", "program": "our DFT code", "known_error": "In our tests on over 100 crystals, our DFT code's and VASP's mean charges of an element differed by 0.01 e in the median, and by about 0.3 e at most, in perchlorates, where our DFT code's match a calculation with all the electrons."}, "notes": ["Sites are numbered by element in the order of the structure's list, and are given only where an element's atoms differ by 0.05 e or more.", "A Bader charge is not an oxidation state: in a salt it's usually smaller, and in an alloy it also counts how the atoms share the space.", "Our own script averages the atoms' charges, and gives any maximum of the density on a bond between two like atoms of a non-metal or metalloid to those atoms.", "Electrons between the atoms, as in an electride, count as an atom's unless the density has a maximum there.", "The values leave out spin–orbit coupling.", "The remaining notes are on the crystal's structure and ground state.", "r²SCAN+rVV10 can give a metal moments that are too large, or that the real one lacks, and can choose the wrong order."], "structure": {"cell": {"a": 6.743, "b": 18.399, "c": 6.693}, "sites": [["La", "4c", 0, 0.0656, 0.25], ["La", "4c", 0, 0.4213, 0.25], ["La", "8d", 0.25, 0.25, 0], ["Sn", "4c", 0, 0.886, 0.25], ["Bi", "4c", 0, 0.611, 0.25], ["O", "4c", 0, 0.2925, 0.25]], "relaxed_in": "r²SCAN+rVV10", "starting_structure": "a calculated one from the Alexandria database"}, "values": {"mean_charges_e": {"La": 1.3, "Sn": -1.99, "Bi": -1.77, "O": -1.43}, "charges_of_unlike_sites_e": {"La1": 1.24, "La2": 1.53, "La3": 1.21}, "mean_basin_volumes_Å3": {"La": 25.9, "Sn": 45.1, "Bi": 45.8, "O": 13.0}}, "ground_state": {"method": "r²SCAN+rVV10", "program": "our DFT code", "energy_above_hull_meV_per_atom": 37, "magnetic_order": "ferromagnetic"}, "run_times": {"this_property": ["Our DFT code, r²SCAN+rVV10 single point with Bader charges (14 atoms, 240 k-points, spin-polarised): 48 s on 16 vCPUs (AMD EPYC)."]}}